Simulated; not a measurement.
{"formula": "RbK3O2", "space_group": "P-4m2", "property": "effective masses", "method": {"name": "r²SCAN without spin–orbit coupling or phonons, as the bare bands' conductivity masses, averaged over each edge's carriers at 300 K", "program": "The DFT code and BoltzTraP2 26.3.1", "known_error": "We have no test on bands as narrow as its holes', whose masses depend strongly on the functional, and whose real carriers often hop as small polarons, while in our tests the electrons' masses of 12 semiconductors were 8% off HSE06's."}, "notes": ["A carrier's mass is the harmonic mean over directions.", "The distance to the next band is the least at one k-point, among the states within 0.1 eV of the edge.", "The remaining notes are on the crystal's structure and ground state.", "The gap in r²SCAN is typically 20 to 30% too narrow, by our tests."], "values": {"electron_mass_mₑ": 0.41, "electron_density_of_states_mass_mₑ": 0.4, "effective_density_of_conduction_states_at_300_K_per_cm3": 6.4e+18, "conduction_bottom_at": "Γ", "distance_to_the_next_conduction_band_eV": 1.13, "hole_mass_mₑ": 4.9, "hole_masses_by_direction_mₑ": {"in the ab plane": 5.8, "along c": 3.7}, "hole_density_of_states_mass_mₑ": 5.1, "effective_density_of_valence_states_at_300_K_per_cm3": 2.9e+20, "valence_top_at": "M", "distance_to_the_next_valence_band_eV": 0.0}, "structure": {"cell": {"a": 4.574, "c": 6.468}, "sites": [["Rb", "1a", 0, 0, 0], ["K", "1b", 0.5, 0.5, 0], ["K", "1c", 0.5, 0.5, 0.5], ["K", "1d", 0, 0, 0.5], ["O", "2g", 0, 0.5, 0.257]], "relaxed_in": "r²SCAN", "starting_structure": "a calculated one from the Open Quantum Materials Database"}, "ground_state": {"method": "r²SCAN", "program": "dft", "energy_above_hull_meV_per_atom": 9, "magnetic_order": "none"}, "run_times": {"this_property": ["r²SCAN single point with band energies, 4 runs (6 atoms, 64 k-points): from 4 s (bands at 50 k-points) to 32 s (bands at 256 k-points) on 4 vCPUs, summing to 56 s.", "r²SCAN single point with band energies, 2 runs (6 atoms, 64 k-points, bands at 320 k-points): 9 to 19 s each on 16 vCPUs (Intel Xeon).", "BoltzTraP2, band interpolation and Boltzmann transport (6 atoms, 7 bands, 335 irreducible k-points): 18 s on 4 vCPUs (AMD EPYC).", "Together these used 12 vCPU-minutes."]}}